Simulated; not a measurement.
{"formula": "Na2CaMnAl2(PO4)2(OH)2F4", "space_group": "P-1", "property": "band gap", "method": {"name": "HSE06, without phonons or spin–orbit coupling", "program": "dft"}, "notes": ["Whether the gap is direct is judged in the zone of the magnetic cell, which is twice as large as the crystal's primitive cell and folds its bands.", "Excitations within a partly filled d shell can absorb light far below this gap.", "The remaining notes are on the crystal's structure and ground state.", "r²SCAN+U can choose the wrong magnetic order, or give one to a crystal that really has none."], "values": {"band_gap_eV": 6.05, "gap_type": "indirect", "least_direct_gap_eV": 6.09, "sizes_of_the_largest_moments_within_atomic_spheres_μB": {"Mn": 4.31}}, "structure": {"cell": {"a": 5.438, "b": 6.825, "c": 7.137, "alpha": 89.68, "beta": 89.41, "gamma": 70.83}, "sites": [["Na", "2i", 0.0309, 0.4553, 0.7392], ["Ca", "1a", 0, 0, 0], ["Mn", "1b", 0, 0, 0.5], ["Al", "1e", 0.5, 0.5, 0], ["Al", "1h", 0.5, 0.5, 0.5], ["H", "2i", 0.4583, 0.7356, 0.2499], ["P", "2i", 0.4632, 0.1318, 0.2592], ["O", "2i", 0.2519, 0.0145, 0.7282], ["O", "2i", 0.2696, 0.0094, 0.2602], ["O", "2i", 0.3927, 0.2826, 0.4249], ["O", "2i", 0.4328, 0.2566, 0.0753], ["O", "2i", 0.4804, 0.416, 0.7511], ["F", "2i", 0.1477, 0.646, 0.9988], ["F", "2i", 0.1545, 0.6649, 0.5107]], "relaxed_in": "r²SCAN+U (U = 1.7 eV on Mn)", "starting_structure": "a calculated one from the Materials Project"}, "ground_state": {"method": "r²SCAN+U", "program": "dft", "energy_above_hull_meV_per_atom": 0, "band_gap_eV": 5.01, "magnetic_order": "antiferromagnetic"}, "notes_on_the_results": {"on_the_method": {"known_error": "We have no test on such salts of divalent manganese, and in our tests on ten ionic halides without moments, to which it gave 4 to 6 eV, HSE06 was 1.1 to 2.6 eV narrower than the measured band gap."}}, "run_times": {"this_property": ["HSE06 single point with band energies (48 atoms, 12 k-points, bands at 4 k-points, spin-polarised): 50 s on 16 vCPUs (AMD EPYC)."]}}